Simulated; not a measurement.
{"formula": "HfTaMo4", "space_group": "Cmmm", "property": "relaxed structure and formation energy", "method": {"name": "r²SCAN", "program": "dft", "known_error": "On alloys and other crystals with few anions or none in our tests, it missed measured formation enthalpies by 0.05 eV per atom and volumes by 1.5% on average. Its competing phases and elements may have used any of our builds. Put on one zero, their energies agreed within 0.13 meV per atom in nine of ten, but about one magnetic run in fifty ended in another state."}, "notes": ["A learned potential took the relaxation's first steps, and DFT finished it. No distortion of lower symmetry was looked for, except any that an order of spins or orbitals brings, so the crystal may be unstable against one.", "The values with spin–orbit coupling rest on a further run, with no atom moved. All the others leave it out.", "The hull is built from a list of measured and predicted phases of these elements, in the same method. Most of those were relaxed by a learned potential and then loosely by DFT, which in a few left the potential's cell as it was.", "In our tests the cohesive energies of 22 transition metals missed by 0.4 eV per atom on average, and a compound carries its elements' errors in proportion.", "The states at the Fermi level are averaged over about 0.1 eV.", "A label such as Mo1 counts that element's sites, in the structure's order.", "The formation energy is relative to hcp Hf, bcc Ta and bcc Mo.", "Our list of phases has no other structure of this formula, so none was compared."], "values": {"formation_energy_eV_per_atom": -0.141, "energy_above_hull_meV_per_atom": 33, "cohesive_energy_eV_per_atom": 6.28, "band_gap_eV": 0.0, "states_at_fermi_level_per_eV_per_atom": 0.48, "unenhanced_sommerfeld_coefficient_mJ_per_K2_per_mol_of_atoms": 1.13, "density_g_per_cm3": 12.29, "volume_Å3_per_atom": 16.74, "magnetic_order": "none", "formation_energy_with_spin_orbit_eV_per_atom": -0.145, "band_gap_with_spin_orbit_eV": 0.0, "states_at_fermi_level_with_spin_orbit_per_eV_per_atom": 0.49, "dimensions_of_bonding": 3, "is_polar": false, "nearest_neighbours_Å": {"Mo–Mo": 2.69, "Ta–Mo": 2.83, "Hf–Mo": 2.84}, "neighbours": {"Hf": "10 Mo (8 at 2.84 and 2 at 3.19 Å) and 4 Ta at 3.20 Å", "Ta": "10 Mo (4 at 2.83, 4 at 2.84 and 2 at 3.20 Å) and 4 Hf at 3.20 Å", "Mo1": "8 Mo (2 at 2.69, 2 at 2.70 and 4 at 3.20 Å), 3 Hf (2 at 2.84 and 1 at 3.19 Å) and 2 Ta at 2.84 Å", "Mo2": "8 Mo (4 at 2.70 and 4 at 3.20 Å), 3 Ta (2 at 2.83 and 1 at 3.20 Å) and 2 Hf at 2.84 Å"}, "lowest_mixture_of_other_formulas": [{"formula": "HfMo2", "space_group": "Fd-3m", "share_of_atoms": 0.5, "formation_energy_eV_per_atom": -0.166, "structure_is_from": "the Materials Project"}, {"formula": "TaMo2", "space_group": "I4/mmm", "share_of_atoms": 0.5, "formation_energy_eV_per_atom": -0.182, "structure_is_from": "OQMD"}], "energy_above_that_mixture_meV_per_atom": 33}, "structure": {"cell": {"a": 4.519, "b": 9.818, "c": 4.529}, "sites": [["Hf", "2a", 0, 0, 0], ["Ta", "2c", 0.5, 0, 0.5], ["Mo", "4i", 0, 0.3246, 0], ["Mo", "4j", 0, 0.1744, 0.5]], "relaxed_in": "r²SCAN", "before_relaxation": {"source": "a calculated one from the Alexandria database", "space_group": "Cmmm", "cell": {"a": 4.544, "b": 9.852, "c": 4.541}, "sites": [["Hf", "2a", 0, 0, 0], ["Ta", "2c", 0.5, 0, 0.5], ["Mo", "4i", 0, 0.3253, 0], ["Mo", "4j", 0, 0.174, 0.5]]}}, "notes_on_the_results": {"notes": ["No lower state came from starting with parallel spins."]}, "run_times": {"relaxation_and_ground_state": ["The learned potential PET-MAD, first guess at the structure, which DFT may not use (6 atoms): 12 s on 4 vCPUs (AMD EPYC).", "r²SCAN single point, 5 runs (6 atoms): from 8 s (320 k-points, light settings) to 16 s (900 k-points) on 4 vCPUs (AMD EPYC), summing to 59 s.", "r²SCAN relaxation (6 atoms, 420 k-points, 6 steps): 16 s on 4 vCPUs (AMD EPYC).", "r²SCAN relaxation (6 atoms, 900 k-points, 5 steps): 11 s on 16 vCPUs (AMD EPYC).", "r²SCAN single point with band energies (6 atoms, 480 k-points, bands at 382 k-points): 9 s on 16 vCPUs (AMD EPYC).", "r²SCAN single point with density of states (6 atoms, 300 k-points, 2,400-point k-mesh for the density of states): 9 s on 16 vCPUs (AMD EPYC).", "r²SCAN+SOC single point with density of states (6 atoms, 300 k-points, 2,400-point k-mesh for the density of states): 21 s on 16 vCPUs (AMD EPYC).", "Together these used 19 vCPU-minutes."]}}